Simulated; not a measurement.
{"material": "amorphous In₀.₉Hf₀.₁O₁.₅₅ on 4H-SiC", "family": "amorphous insulators on GaN and silicon carbide", "design": {"channel": "4H-SiC", "host": "In", "guest": "Hf", "share": 0.1, "nitrogen": 0}, "what": "one periodic stack of amorphous In₀.₉Hf₀.₁O₁.₅₅ and 4H-SiC(0001), with two interfaces", "formula": "Hf4In38C120H24O77Si120", "method": "Quenched from the melt with the learned potential PET-MAD, and partly relaxed in r²SCAN with the channel's inner planes held. The barriers use this stack's line-up, HSE06 edges for the channel, and dielectric-dependent PBE0 edges for the vibrating glass. The channel is two mirrored halves, whose backs are capped with hydrogen and face each other across a gap.", "check_against_measurements": {"summary": "Barriers for holes were compared with 18 photoemission values from three groups, mostly of simple oxides on GaN. A change of insulator within one group's values was 0.63 eV off, against 1.03 eV for predicting no change, but among the metal oxides alone it was hardly better than predicting no change. Barriers for electrons failed the same check (1.6 eV off, no better than no change), and oxynitrides, the interface's own dipole and the other properties are unchecked.", "properties": {"barrier for holes": {"bar": "missed, with an error in a change of 0.63 eV, where 0.5 was allowed and predicting no change gives 1.03", "least_change_taken_as_resolved": "0.65 eV"}}, "failed": {"barrier for electrons": "an error in a change of 1.63 eV, against a bar of 0.50 and 1.60 for predicting no change"}}, "known_limit": "Against 12 measured cases on GaN and SiC, ten of this method's conduction edges were within about 0.8 eV, as often high as low. MgO's was about 3 eV too low, and that of an oxide of Al and Ti 1.5 eV too high. So a change in the barrier for electrons between insulators was no better than predicting none.", "caveats": ["By our own rule, a cell is partly crystallised if its cations' strongest Bragg peak is over half a perfect crystal's. Glassy ones have 0.15 to 0.4 of it, and some lie between.", "The hybrid's gaps of these glasses can miss those of real films by about 2 eV either way. Silica's is 9.9 eV against a measured 8.9 (Afanas'ev and Stesmans, 2000), and MgO's barriers on GaN are 2.3 eV for holes and 0.1 for electrons, against a measured 1.2 and 2.8 (Supardan and colleagues, 2019)."], "quench_ps": 13.8, "partly_crystallised": false, "strongest_bragg_peak_of_the_cations": 0.312, "barriers_ev": {"electrons": null, "holes": null}, "r2scan_gap_at_one_k_point_ev": 0.28, "largest_force_left_ev_angstrom": 0.237, "structure_from_learned_potential": {"lattice_angstrom": [[9.228, 5.328, 0.0], [-9.228, 5.328, 0.0], [0.0, 0.0, 46.347]], "sites_fractional": [["Si", 0.0022, 0.5036, 0.5925], ["Si", 0.1672, 0.8334, 0.5919], ["Si", 0.0017, 0.0016, 0.5909], ["Si", 0.1695, 0.3377, 0.5923], ["Si", 0.3345, 0.6712, 0.5918], ["Si", 0.3352, 0.1704, 0.5922], ["Si", 0.5028, 0.5053, 0.5914], ["Si", 0.6674, 0.8356, 0.59], ["Si", 0.5011, 0.0051, 0.5927], ["Si", 0.6713, 0.3388, 0.589], ["Si", 0.8336, 0.6696, 0.5897], ["Si", 0.8386, 0.1692, 0.592], ["C", 0.1683, 0.6692, 0.5778], ["C", 0.3341, 0.002, 0.5785], ["C", 0.168, 0.1695, 0.5782], ["C", 0.3357, 0.5041, 0.5783], ["C", 0.5009, 0.8384, 0.5782], ["C", 0.5014, 0.3371, 0.5778], ["C", 0.6669, 0.669, 0.5765], ["C", 0.8357, 0.0024, 0.5773], ["C", 0.6694, 0.1684, 0.5782], ["C", 0.8371, 0.5046, 0.5769], ["C", 0.0025, 0.8357, 0.5776], ["C", 0.0025, 0.3364, 0.5782], ["Si", 0.1668, 0.6669, 0.5373], ["Si", 0.3334, 0.0001, 0.5375], ["Si", 0.1667, 0.1672, 0.5374], ["Si", 0.3335, 0.5007, 0.5374], ["Si", 0.4997, 0.8343, 0.5374], ["Si", 0.4998, 0.334, 0.5371], ["Si", 0.6663, 0.6667, 0.5365], ["Si", 0.8339, 0.0007, 0.537], ["Si", 0.667, 0.1664, 0.5373], ["Si", 0.8344, 0.5009, 0.5367], ["Si", 0.0007, 0.8338, 0.537], ["Si", 0.0004, 0.3339, 0.5376], ["C", 0.1667, 0.5, 0.5235], ["C", 0.3333, 0.8333, 0.5235], ["C", 0.1667, 1.0, 0.5235], ["C", 0.3333, 0.3333, 0.5235], ["C", 0.5, 0.6667, 0.5235], ["C", 0.5, 0.1667, 0.5235], ["C", 0.6667, 0.5, 0.5235], ["C", 0.8333, 0.8333, 0.5235], ["C", 0.6667, 1.0, 0.5235], ["C", 0.8333, 0.3333, 0.5235], ["C", 0.0, 0.6667, 0.5235], ["C", 0.0, 0.1667, 0.5235], ["Si", 0.1667, 0.5, 0.4826], ["Si", 0.3333, 0.8333, 0.4826], ["Si", 0.1667, 1.0, 0.4826], ["Si", 0.3333, 0.3333, 0.4826], ["Si", 0.5, 0.6667, 0.4826], ["Si", 0.5, 0.1667, 0.4826], ["Si", 0.6667, 0.5, 0.4826], ["Si", 0.8333, 0.8333, 0.4826], ["Si", 0.6667, 1.0, 0.4826], ["Si", 0.8333, 0.3333, 0.4826], ["Si", 0.0, 0.6667, 0.4826], ["Si", 0.0, 0.1667, 0.4826], ["C", 0.1667, 0.6667, 0.469], ["C", 0.3333, 0.0, 0.469], ["C", 0.1667, 0.1667, 0.469], ["C", 0.3333, 0.5, 0.469], ["C", 0.5, 0.8333, 0.469], ["C", 0.5, 0.3333, 0.469], ["C", 0.6667, 0.6667, 0.469], ["C", 0.8333, 0.0, 0.469], ["C", 0.6667, 0.1667, 0.469], ["C", 0.8333, 0.5, 0.469], ["C", 0.0, 0.8333, 0.469], ["C", 0.0, 0.3333, 0.469], ["Si", 0.1667, 0.6667, 0.4283], ["Si", 0.3333, 0.0, 0.4283], ["Si", 0.1667, 0.1667, 0.4283], ["Si", 0.3333, 0.5, 0.4283], ["Si", 0.5, 0.8333, 0.4283], ["Si", 0.5, 0.3333, 0.4283], ["Si", 0.6667, 0.6667, 0.4283], ["Si", 0.8333, 0.0, 0.4283], ["Si", 0.6667, 0.1667, 0.4283], ["Si", 0.8333, 0.5, 0.4283], ["Si", 0.0, 0.8333, 0.4283], ["Si", 0.0, 0.3333, 0.4283], ["C", 1.0, 0.5, 0.4148], ["C", 0.1667, 0.8333, 0.4148], ["C", 0.0, 0.0, 0.4148], ["C", 0.1667, 0.3333, 0.4148], ["C", 0.3333, 0.6667, 0.4148], ["C", 0.3333, 0.1667, 0.4148], ["C", 0.5, 0.5, 0.4148], ["C", 0.6667, 0.8333, 0.4148], ["C", 0.5, 1.0, 0.4148], ["C", 0.6667, 0.3333, 0.4148], ["C", 0.8333, 0.6667, 0.4148], ["C", 0.8333, 0.1667, 0.4148], ["Si", 1.0, 0.5, 0.374], ["Si", 0.1667, 0.8333, 0.374], ["Si", 0.0, 0.0, 0.374], ["Si", 0.1667, 0.3333, 0.374], ["Si", 0.3333, 0.6667, 0.374], ["Si", 0.3333, 0.1667, 0.374], ["Si", 0.5, 0.5, 0.374], ["Si", 0.6667, 0.8333, 0.374], ["Si", 0.5, 1.0, 0.374], ["Si", 0.6667, 0.3333, 0.374], ["Si", 0.8333, 0.6667, 0.374], ["Si", 0.8333, 0.1667, 0.374], ["C", 0.1667, 0.6667, 0.3604], ["C", 0.3333, 0.0, 0.3604], ["C", 0.1667, 0.1667, 0.3604], ["C", 0.3333, 0.5, 0.3604], ["C", 0.5, 0.8333, 0.3604], ["C", 0.5, 0.3333, 0.3604], ["C", 0.6667, 0.6667, 0.3604], ["C", 0.8333, 0.0, 0.3604], ["C", 0.6667, 0.1667, 0.3604], ["C", 0.8333, 0.5, 0.3604], ["C", 0.0, 0.8333, 0.3604], ["C", 0.0, 0.3333, 0.3604], ["H", 0.1667, 0.6667, 0.3373], ["H", 0.3333, 0.0, 0.3373], ["H", 0.1667, 0.1667, 0.3373], ["H", 0.3333, 0.5, 0.3373], ["H", 0.5, 0.8333, 0.3373], ["H", 0.5, 0.3333, 0.3373], ["H", 0.6667, 0.6667, 0.3373], ["H", 0.8333, 0.0, 0.3373], ["H", 0.6667, 0.1667, 0.3373], ["H", 0.8333, 0.5, 0.3373], ["H", 0.0, 0.8333, 0.3373], ["H", 0.0, 0.3333, 0.3373], ["Si", 0.9951, 0.5001, 0.0003], ["Si", 0.1689, 0.8347, 0.0002], ["Si", 0.0002, 0.997, 0.9989], ["Si", 0.162, 0.3341, 0.9969], ["Si", 0.3297, 0.6654, 0.9974], ["Si", 0.3336, 0.171, 0.9989], ["Si", 0.4973, 0.5018, 0.9996], ["Si", 0.6665, 0.8315, 0.0], ["Si", 0.5009, 0.0041, 0.9993], ["Si", 0.6649, 0.3337, 0.0022], ["Si", 0.8323, 0.6644, 0.0018], ["Si", 0.8303, 0.164, 0.9993], ["C", 0.1667, 0.6668, 0.0131], ["C", 0.334, 0.0025, 0.0133], ["C", 0.1646, 0.1679, 0.0121], ["C", 0.3296, 0.5003, 0.0124], ["C", 0.4977, 0.8329, 0.0119], ["C", 0.4983, 0.3357, 0.0139], ["C", 0.6655, 0.6663, 0.0142], ["C", 0.8335, 0.9989, 0.013], ["C", 0.6663, 0.166, 0.0142], ["C", 0.8311, 0.4991, 0.0153], ["C", 0.0011, 0.8325, 0.0138], ["C", 0.9964, 0.332, 0.0128], ["Si", 0.1672, 0.6666, 0.0539], ["Si", 0.3336, 0.0006, 0.0539], ["Si", 0.1662, 0.1673, 0.0533], ["Si", 0.3322, 0.4999, 0.0533], ["Si", 0.499, 0.8328, 0.0534], ["Si", 0.4992, 0.3338, 0.0542], ["Si", 0.6662, 0.6664, 0.0544], ["Si", 0.8337, 0.0001, 0.0539], ["Si", 0.6668, 0.1663, 0.0544], ["Si", 0.8331, 0.4998, 0.055], ["Si", 0.0005, 0.8336, 0.0543], ["Si", 0.9995, 0.3328, 0.0536], ["C", 0.1667, 0.5, 0.0678], ["C", 0.3333, 0.8333, 0.0678], ["C", 0.1667, 1.0, 0.0678], ["C", 0.3333, 0.3333, 0.0678], ["C", 0.5, 0.6667, 0.0678], ["C", 0.5, 0.1667, 0.0678], ["C", 0.6667, 0.5, 0.0678], ["C", 0.8333, 0.8333, 0.0678], ["C", 0.6667, 1.0, 0.0678], ["C", 0.8333, 0.3333, 0.0678], ["C", 0.0, 0.6667, 0.0678], ["C", 0.0, 0.1667, 0.0678], ["Si", 0.1667, 0.5, 0.1087], ["Si", 0.3333, 0.8333, 0.1087], ["Si", 0.1667, 1.0, 0.1087], ["Si", 0.3333, 0.3333, 0.1087], ["Si", 0.5, 0.6667, 0.1087], ["Si", 0.5, 0.1667, 0.1087], ["Si", 0.6667, 0.5, 0.1087], ["Si", 0.8333, 0.8333, 0.1087], ["Si", 0.6667, 1.0, 0.1087], ["Si", 0.8333, 0.3333, 0.1087], ["Si", 0.0, 0.6667, 0.1087], ["Si", 0.0, 0.1667, 0.1087], ["C", 0.1667, 0.6667, 0.1223], ["C", 0.3333, 0.0, 0.1223], ["C", 0.1667, 0.1667, 0.1223], ["C", 0.3333, 0.5, 0.1223], ["C", 0.5, 0.8333, 0.1223], ["C", 0.5, 0.3333, 0.1223], ["C", 0.6667, 0.6667, 0.1223], ["C", 0.8333, 0.0, 0.1223], ["C", 0.6667, 0.1667, 0.1223], ["C", 0.8333, 0.5, 0.1223], ["C", 0.0, 0.8333, 0.1223], ["C", 0.0, 0.3333, 0.1223], ["Si", 0.1667, 0.6667, 0.163], ["Si", 0.3333, 0.0, 0.163], ["Si", 0.1667, 0.1667, 0.163], ["Si", 0.3333, 0.5, 0.163], ["Si", 0.5, 0.8333, 0.163], ["Si", 0.5, 0.3333, 0.163], ["Si", 0.6667, 0.6667, 0.163], ["Si", 0.8333, 0.0, 0.163], ["Si", 0.6667, 0.1667, 0.163], ["Si", 0.8333, 0.5, 0.163], ["Si", 0.0, 0.8333, 0.163], ["Si", 0.0, 0.3333, 0.163], ["C", 1.0, 0.5, 0.1764], ["C", 0.1667, 0.8333, 0.1764], ["C", 0.0, 0.0, 0.1764], ["C", 0.1667, 0.3333, 0.1764], ["C", 0.3333, 0.6667, 0.1764], ["C", 0.3333, 0.1667, 0.1764], ["C", 0.5, 0.5, 0.1764], ["C", 0.6667, 0.8333, 0.1764], ["C", 0.5, 1.0, 0.1764], ["C", 0.6667, 0.3333, 0.1764], ["C", 0.8333, 0.6667, 0.1764], ["C", 0.8333, 0.1667, 0.1764], ["Si", 1.0, 0.5, 0.2173], ["Si", 0.1667, 0.8333, 0.2173], ["Si", 0.0, 0.0, 0.2173], ["Si", 0.1667, 0.3333, 0.2173], ["Si", 0.3333, 0.6667, 0.2173], ["Si", 0.3333, 0.1667, 0.2173], ["Si", 0.5, 0.5, 0.2173], ["Si", 0.6667, 0.8333, 0.2173], ["Si", 0.5, 1.0, 0.2173], ["Si", 0.6667, 0.3333, 0.2173], ["Si", 0.8333, 0.6667, 0.2173], ["Si", 0.8333, 0.1667, 0.2173], ["C", 0.1667, 0.6667, 0.2309], ["C", 0.3333, 0.0, 0.2309], ["C", 0.1667, 0.1667, 0.2309], ["C", 0.3333, 0.5, 0.2309], ["C", 0.5, 0.8333, 0.2309], ["C", 0.5, 0.3333, 0.2309], ["C", 0.6667, 0.6667, 0.2309], ["C", 0.8333, 0.0, 0.2309], ["C", 0.6667, 0.1667, 0.2309], ["C", 0.8333, 0.5, 0.2309], ["C", 0.0, 0.8333, 0.2309], ["C", 0.0, 0.3333, 0.2309], ["H", 0.1667, 0.6667, 0.254], ["H", 0.3333, 0.0, 0.254], ["H", 0.1667, 0.1667, 0.254], ["H", 0.3333, 0.5, 0.254], ["H", 0.5, 0.8333, 0.254], ["H", 0.5, 0.3333, 0.254], ["H", 0.6667, 0.6667, 0.254], ["H", 0.8333, 0.0, 0.254], ["H", 0.6667, 0.1667, 0.254], ["H", 0.8333, 0.5, 0.254], ["H", 0.0, 0.8333, 0.254], ["H", 0.0, 0.3333, 0.254], ["O", 0.9923, 0.993, 0.6266], ["O", 0.6832, 0.3473, 0.6241], ["O", 0.8468, 0.8893, 0.7877], ["In", 0.352, 0.1794, 0.7715], ["O", 0.012, 0.1587, 0.8426], ["In", 0.966, 0.2212, 0.766], ["O", 0.9043, 0.0044, 0.6792], ["O", 0.6539, 0.9424, 0.9152], ["In", 0.6557, 0.5284, 0.9386], ["O", 0.9161, 0.3578, 0.7406], ["O", 0.8755, 0.3004, 0.9153], ["O", 0.5221, 0.59, 0.906], ["In", 0.3283, 0.0232, 0.9386], ["O", 0.8119, 0.1485, 0.9637], ["In", 0.308, 0.0065, 0.6538], ["O", 0.9845, 0.5101, 0.9659], ["In", 0.9552, 0.2288, 0.881], ["O", 0.9229, 0.8353, 0.8503], ["In", 0.3188, 0.9622, 0.8189], ["O", 0.5874, 0.2925, 0.6778], ["In", 0.5245, 0.5894, 0.7801], ["O", 0.3875, 0.4985, 0.8408], ["O", 0.4733, 0.2249, 0.7333], ["O", 0.334, 0.6789, 0.627], ["O", 0.1674, 0.8298, 0.6276], ["O", 0.3218, 0.6643, 0.9611], ["O", 0.6612, 0.8487, 0.8542], ["In", 0.0483, 0.9164, 0.7766], ["O", 0.7588, 0.2111, 0.8636], ["O", 0.5129, 0.5155, 0.627], ["O", 0.2159, 0.9156, 0.8585], ["O", 0.2481, 0.7239, 0.8234], ["In", 0.6665, 0.4874, 0.6529], ["O", 0.1858, 0.0726, 0.8094], ["In", 0.6676, 0.6369, 0.7119], ["In", 0.545, 0.3989, 0.8282], ["In", 0.1717, 0.7103, 0.8726], ["O", 0.5996, 0.7116, 0.7438], ["O", 0.4981, 0.5155, 0.9646], ["O", 0.1679, 0.6506, 0.7431], ["In", 0.4354, 0.6166, 0.6581], ["O", 0.9947, 0.977, 0.9639], ["In", 0.9691, 0.6441, 0.7273], ["O", 0.8057, 0.6743, 0.6778], ["O", 0.5146, 0.9784, 0.8352], ["O", 0.5079, 0.0225, 0.9639], ["In", 0.3924, 0.276, 0.6971], ["In", 0.0746, 0.1847, 0.656], ["O", 0.3408, 0.1806, 0.9643], ["In", 0.7003, 0.9768, 0.7029], ["In", 0.0427, 0.0543, 0.7162], ["In", 0.0957, 0.4487, 0.7102], ["O", 0.6998, 0.5237, 0.8615], ["O", 0.1246, 0.2762, 0.6989], ["In", 0.1357, 0.5994, 0.7883], ["Hf", 0.6774, 0.2035, 0.9376], ["O", 0.2087, 0.1004, 0.681], ["O", 0.0372, 0.6175, 0.9096], ["In", 0.8418, 0.9639, 0.8275], ["In", 0.6834, 0.1923, 0.8206], ["O", 0.3942, 0.3752, 0.7908], ["In", 0.3416, 0.4324, 0.8846], ["In", 0.2086, 0.292, 0.8207], ["O", 0.811, 0.7435, 0.9172], ["In", 0.3302, 0.871, 0.7309], ["In", 0.499, 0.7395, 0.9342], ["In", 0.8343, 0.4435, 0.8849], ["O", 0.2865, 0.8651, 0.6864], ["O", 0.6697, 0.827, 0.9647], ["O", 0.6684, 0.8299, 0.625], ["In", 0.7026, 0.3026, 0.72], ["O", 0.9778, 0.5655, 0.8517], ["O", 0.7599, 0.4109, 0.8133], ["O", 0.1795, 0.3451, 0.6273], ["O", 0.5028, 0.0926, 0.9101], ["O", 0.8254, 0.6762, 0.6248], ["O", 0.1489, 0.9476, 0.9109], ["Hf", 0.8159, 0.8335, 0.6515], ["O", 0.1511, 0.3405, 0.9621], ["O", 0.0104, 0.8528, 0.7323], ["O", 0.7551, 0.1814, 0.6904], ["O", 0.1494, 0.4226, 0.894], ["O", 0.5014, 0.0204, 0.6287], ["O", 0.2807, 0.9504, 0.7698], ["O", 0.1345, 0.1462, 0.7565], ["O", 0.832, 0.6546, 0.9668], ["O", 0.4957, 0.4889, 0.6852], ["O", 0.7843, 0.1045, 0.7955], ["O", 0.9632, 0.0529, 0.8978], ["In", 0.8452, 0.9817, 0.9371], ["O", 0.0025, 0.5105, 0.6269], ["In", 0.7199, 0.7193, 0.8777], ["In", 0.6866, 0.1896, 0.6499], ["O", 0.6746, 0.3793, 0.9147], ["O", 0.2642, 0.5852, 0.6828], ["O", 0.3836, 0.7564, 0.8815], ["O", 0.178, 0.842, 0.9646], ["O", 0.9991, 0.696, 0.7899], ["In", 0.0006, 0.7616, 0.9365], ["Hf", 0.8618, 0.6199, 0.824], ["Hf", 0.1106, 0.0166, 0.8734], ["O", 0.4833, 0.1905, 0.8104], ["O", 0.2726, 0.2273, 0.8664], ["O", 0.6291, 0.785, 0.68], ["O", 0.1176, 0.3937, 0.7923], ["O", 0.5521, 0.9599, 0.7352], ["O", 0.3356, 0.1725, 0.627], ["In", 0.4448, 0.7331, 0.8366], ["O", 0.7465, 0.5118, 0.7322], ["O", 0.4911, 0.7558, 0.7924], ["In", 0.0893, 0.4598, 0.936], ["O", 0.8428, 0.1654, 0.6273], ["In", 0.6709, 0.9128, 0.7678], ["In", 0.1479, 0.6562, 0.6569], ["In", 0.5625, 0.9869, 0.8795], ["O", 0.9881, 0.5468, 0.6901], ["O", 0.6746, 0.609, 0.8097], ["O", 0.6644, 0.3324, 0.9671], ["O", 0.8482, 0.0387, 0.7373]]}, "structure_after_r2scan": {"lattice_angstrom": [[9.228, 5.328, 0.0], [-9.228, 5.328, 0.0], [0.0, 0.0, 46.347]], "sites_fractional": [["Si", 0.9997, 0.4989, 0.5916], ["Si", 0.1648, 0.8288, 0.5915], ["Si", 0.001, 0.9998, 0.5907], ["Si", 0.1689, 0.3353, 0.5922], ["Si", 0.3338, 0.6671, 0.5917], ["Si", 0.3335, 0.1662, 0.5929], ["Si", 0.5022, 0.5018, 0.5912], ["Si", 0.6665, 0.8332, 0.5899], ["Si", 0.4974, 0.0001, 0.5931], ["Si", 0.6694, 0.3354, 0.589], ["Si", 0.8324, 0.6665, 0.5891], ["Si", 0.837, 0.167, 0.5913], ["C", 0.1672, 0.6654, 0.5778], ["C", 0.3319, 0.9986, 0.5788], ["C", 0.1679, 0.1674, 0.5785], ["C", 0.3352, 0.5012, 0.5784], ["C", 0.4996, 0.8352, 0.5785], ["C", 0.4997, 0.3332, 0.5781], ["C", 0.666, 0.6667, 0.5765], ["C", 0.8346, 0.0004, 0.5774], ["C", 0.667, 0.1647, 0.5786], ["C", 0.8351, 0.5014, 0.5767], ["C", 0.0013, 0.8335, 0.5777], ["C", 0.0012, 0.333, 0.5779], ["Si", 0.1668, 0.6663, 0.5371], ["Si", 0.333, 0.9996, 0.5375], ["Si", 0.1669, 0.1668, 0.5374], ["Si", 0.3335, 0.5001, 0.5373], ["Si", 0.4995, 0.8339, 0.5373], ["Si", 0.4993, 0.3333, 0.5371], ["Si", 0.6661, 0.6663, 0.5364], ["Si", 0.8338, 0.0004, 0.5368], ["Si", 0.6665, 0.1655, 0.5372], ["Si", 0.834, 0.5004, 0.5365], ["Si", 0.0006, 0.8336, 0.5368], ["Si", 0.0003, 0.3331, 0.5372], ["C", 0.1667, 0.5, 0.5235], ["C", 0.3333, 0.8333, 0.5235], ["C", 0.1667, 1.0, 0.5235], ["C", 0.3333, 0.3333, 0.5235], ["C", 0.5, 0.6667, 0.5235], ["C", 0.5, 0.1667, 0.5235], ["C", 0.6667, 0.5, 0.5235], ["C", 0.8333, 0.8333, 0.5235], ["C", 0.6667, 1.0, 0.5235], ["C", 0.8333, 0.3333, 0.5235], ["C", 0.0, 0.6667, 0.5235], ["C", 0.0, 0.1667, 0.5235], ["Si", 0.1667, 0.5, 0.4826], ["Si", 0.3333, 0.8333, 0.4826], ["Si", 0.1667, 1.0, 0.4826], ["Si", 0.3333, 0.3333, 0.4826], ["Si", 0.5, 0.6667, 0.4826], ["Si", 0.5, 0.1667, 0.4826], ["Si", 0.6667, 0.5, 0.4826], ["Si", 0.8333, 0.8333, 0.4826], ["Si", 0.6667, 1.0, 0.4826], ["Si", 0.8333, 0.3333, 0.4826], ["Si", 0.0, 0.6667, 0.4826], ["Si", 0.0, 0.1667, 0.4826], ["C", 0.1667, 0.6667, 0.469], ["C", 0.3333, 0.0, 0.469], ["C", 0.1667, 0.1667, 0.469], ["C", 0.3333, 0.5, 0.469], ["C", 0.5, 0.8333, 0.469], ["C", 0.5, 0.3333, 0.469], ["C", 0.6667, 0.6667, 0.469], ["C", 0.8333, 0.0, 0.469], ["C", 0.6667, 0.1667, 0.469], ["C", 0.8333, 0.5, 0.469], ["C", 0.0, 0.8333, 0.469], ["C", 0.0, 0.3333, 0.469], ["Si", 0.1667, 0.6667, 0.4283], ["Si", 0.3333, 0.0, 0.4283], ["Si", 0.1667, 0.1667, 0.4283], ["Si", 0.3333, 0.5, 0.4283], ["Si", 0.5, 0.8333, 0.4283], ["Si", 0.5, 0.3333, 0.4283], ["Si", 0.6667, 0.6667, 0.4283], ["Si", 0.8333, 0.0, 0.4283], ["Si", 0.6667, 0.1667, 0.4283], ["Si", 0.8333, 0.5, 0.4283], ["Si", 0.0, 0.8333, 0.4283], ["Si", 0.0, 0.3333, 0.4283], ["C", 1.0, 0.5, 0.4148], ["C", 0.1667, 0.8333, 0.4148], ["C", 0.0, 0.0, 0.4148], ["C", 0.1667, 0.3333, 0.4148], ["C", 0.3333, 0.6667, 0.4148], ["C", 0.3333, 0.1667, 0.4148], ["C", 0.5, 0.5, 0.4148], ["C", 0.6667, 0.8333, 0.4148], ["C", 0.5, 1.0, 0.4148], ["C", 0.6667, 0.3333, 0.4148], ["C", 0.8333, 0.6667, 0.4148], ["C", 0.8333, 0.1667, 0.4148], ["Si", 1.0, 0.5, 0.374], ["Si", 0.1667, 0.8333, 0.374], ["Si", 0.0, 0.0, 0.374], ["Si", 0.1667, 0.3333, 0.374], ["Si", 0.3333, 0.6667, 0.374], ["Si", 0.3333, 0.1667, 0.374], ["Si", 0.5, 0.5, 0.374], ["Si", 0.6667, 0.8333, 0.374], ["Si", 0.5, 1.0, 0.374], ["Si", 0.6667, 0.3333, 0.374], ["Si", 0.8333, 0.6667, 0.374], ["Si", 0.8333, 0.1667, 0.374], ["C", 0.1667, 0.6667, 0.3604], ["C", 0.3333, 0.0, 0.3604], ["C", 0.1667, 0.1667, 0.3604], ["C", 0.3333, 0.5, 0.3604], ["C", 0.5, 0.8333, 0.3604], ["C", 0.5, 0.3333, 0.3604], ["C", 0.6667, 0.6667, 0.3604], ["C", 0.8333, 0.0, 0.3604], ["C", 0.6667, 0.1667, 0.3604], ["C", 0.8333, 0.5, 0.3604], ["C", 0.0, 0.8333, 0.3604], ["C", 0.0, 0.3333, 0.3604], ["H", 0.1667, 0.6667, 0.3373], ["H", 0.3333, 0.0, 0.3373], ["H", 0.1667, 0.1667, 0.3373], ["H", 0.3333, 0.5, 0.3373], ["H", 0.5, 0.8333, 0.3373], ["H", 0.5, 0.3333, 0.3373], ["H", 0.6667, 0.6667, 0.3373], ["H", 0.8333, 0.0, 0.3373], ["H", 0.6667, 0.1667, 0.3373], ["H", 0.8333, 0.5, 0.3373], ["H", 0.0, 0.8333, 0.3373], ["H", 0.0, 0.3333, 0.3373], ["Si", 0.996, 0.5016, 0.0002], ["Si", 0.1688, 0.8338, 0.0012], ["Si", 0.0007, 0.997, 0.9993], ["Si", 0.1627, 0.3332, 0.9975], ["Si", 0.3297, 0.665, 0.9986], ["Si", 0.3341, 0.1685, 0.9981], ["Si", 0.4977, 0.5022, 0.0009], ["Si", 0.6667, 0.8329, 0.0013], ["Si", 0.5004, 0.0027, 0.0004], ["Si", 0.6664, 0.3332, 0.0022], ["Si", 0.8305, 0.6651, 0.0016], ["Si", 0.8305, 0.1635, 0.9996], ["C", 0.166, 0.6657, 0.0135], ["C", 0.3339, 0.0021, 0.0135], ["C", 0.1663, 0.1675, 0.0119], ["C", 0.3296, 0.4992, 0.0128], ["C", 0.4977, 0.8328, 0.0127], ["C", 0.4988, 0.3346, 0.0133], ["C", 0.6651, 0.6667, 0.0146], ["C", 0.8345, 0.0, 0.0133], ["C", 0.6671, 0.1663, 0.0142], ["C", 0.8315, 0.4999, 0.0148], ["C", 0.0002, 0.8317, 0.0138], ["C", 0.9967, 0.3327, 0.0124], ["Si", 0.1669, 0.6662, 0.0542], ["Si", 0.3334, 0.0006, 0.0542], ["Si", 0.1668, 0.1671, 0.0533], ["Si", 0.3321, 0.4996, 0.0538], ["Si", 0.4989, 0.8328, 0.054], ["Si", 0.4992, 0.3334, 0.0542], ["Si", 0.6663, 0.6665, 0.0548], ["Si", 0.834, 0.0004, 0.0542], ["Si", 0.6671, 0.1665, 0.0546], ["Si", 0.8332, 0.4999, 0.0549], ["Si", 0.0001, 0.8331, 0.0544], ["Si", 0.9993, 0.3329, 0.0537], ["C", 0.1667, 0.5, 0.0678], ["C", 0.3333, 0.8333, 0.0678], ["C", 0.1667, 1.0, 0.0678], ["C", 0.3333, 0.3333, 0.0678], ["C", 0.5, 0.6667, 0.0678], ["C", 0.5, 0.1667, 0.0678], ["C", 0.6667, 0.5, 0.0678], ["C", 0.8333, 0.8333, 0.0678], ["C", 0.6667, 1.0, 0.0678], ["C", 0.8333, 0.3333, 0.0678], ["C", 0.0, 0.6667, 0.0678], ["C", 0.0, 0.1667, 0.0678], ["Si", 0.1667, 0.5, 0.1087], ["Si", 0.3333, 0.8333, 0.1087], ["Si", 0.1667, 1.0, 0.1087], ["Si", 0.3333, 0.3333, 0.1087], ["Si", 0.5, 0.6667, 0.1087], ["Si", 0.5, 0.1667, 0.1087], ["Si", 0.6667, 0.5, 0.1087], ["Si", 0.8333, 0.8333, 0.1087], ["Si", 0.6667, 1.0, 0.1087], ["Si", 0.8333, 0.3333, 0.1087], ["Si", 0.0, 0.6667, 0.1087], ["Si", 0.0, 0.1667, 0.1087], ["C", 0.1667, 0.6667, 0.1223], ["C", 0.3333, 0.0, 0.1223], ["C", 0.1667, 0.1667, 0.1223], ["C", 0.3333, 0.5, 0.1223], ["C", 0.5, 0.8333, 0.1223], ["C", 0.5, 0.3333, 0.1223], ["C", 0.6667, 0.6667, 0.1223], ["C", 0.8333, 0.0, 0.1223], ["C", 0.6667, 0.1667, 0.1223], ["C", 0.8333, 0.5, 0.1223], ["C", 0.0, 0.8333, 0.1223], ["C", 0.0, 0.3333, 0.1223], ["Si", 0.1667, 0.6667, 0.163], ["Si", 0.3333, 0.0, 0.163], ["Si", 0.1667, 0.1667, 0.163], ["Si", 0.3333, 0.5, 0.163], ["Si", 0.5, 0.8333, 0.163], ["Si", 0.5, 0.3333, 0.163], ["Si", 0.6667, 0.6667, 0.163], ["Si", 0.8333, 0.0, 0.163], ["Si", 0.6667, 0.1667, 0.163], ["Si", 0.8333, 0.5, 0.163], ["Si", 0.0, 0.8333, 0.163], ["Si", 0.0, 0.3333, 0.163], ["C", 1.0, 0.5, 0.1764], ["C", 0.1667, 0.8333, 0.1764], ["C", 0.0, 0.0, 0.1764], ["C", 0.1667, 0.3333, 0.1764], ["C", 0.3333, 0.6667, 0.1764], ["C", 0.3333, 0.1667, 0.1764], ["C", 0.5, 0.5, 0.1764], ["C", 0.6667, 0.8333, 0.1764], ["C", 0.5, 1.0, 0.1764], ["C", 0.6667, 0.3333, 0.1764], ["C", 0.8333, 0.6667, 0.1764], ["C", 0.8333, 0.1667, 0.1764], ["Si", 1.0, 0.5, 0.2173], ["Si", 0.1667, 0.8333, 0.2173], ["Si", 0.0, 0.0, 0.2173], ["Si", 0.1667, 0.3333, 0.2173], ["Si", 0.3333, 0.6667, 0.2173], ["Si", 0.3333, 0.1667, 0.2173], ["Si", 0.5, 0.5, 0.2173], ["Si", 0.6667, 0.8333, 0.2173], ["Si", 0.5, 1.0, 0.2173], ["Si", 0.6667, 0.3333, 0.2173], ["Si", 0.8333, 0.6667, 0.2173], ["Si", 0.8333, 0.1667, 0.2173], ["C", 0.1667, 0.6667, 0.2309], ["C", 0.3333, 0.0, 0.2309], ["C", 0.1667, 0.1667, 0.2309], ["C", 0.3333, 0.5, 0.2309], ["C", 0.5, 0.8333, 0.2309], ["C", 0.5, 0.3333, 0.2309], ["C", 0.6667, 0.6667, 0.2309], ["C", 0.8333, 0.0, 0.2309], ["C", 0.6667, 0.1667, 0.2309], ["C", 0.8333, 0.5, 0.2309], ["C", 0.0, 0.8333, 0.2309], ["C", 0.0, 0.3333, 0.2309], ["H", 0.1667, 0.6667, 0.254], ["H", 0.3333, 0.0, 0.254], ["H", 0.1667, 0.1667, 0.254], ["H", 0.3333, 0.5, 0.254], ["H", 0.5, 0.8333, 0.254], ["H", 0.5, 0.3333, 0.254], ["H", 0.6667, 0.6667, 0.254], ["H", 0.8333, 0.0, 0.254], ["H", 0.6667, 0.1667, 0.254], ["H", 0.8333, 0.5, 0.254], ["H", 0.0, 0.8333, 0.254], ["H", 0.0, 0.3333, 0.254], ["O", 0.9912, 0.9932, 0.6268], ["O", 0.6812, 0.3409, 0.6241], ["O", 0.8391, 0.866, 0.7885], ["In", 0.3482, 0.1551, 0.7698], ["O", 0.0163, 0.1289, 0.8441], ["In", 0.9532, 0.1924, 0.766], ["O", 0.9015, 0.9978, 0.6786], ["O", 0.6587, 0.8532, 0.91], ["In", 0.6437, 0.4901, 0.9403], ["O", 0.9167, 0.3353, 0.7413], ["O", 0.865, 0.2901, 0.9137], ["O", 0.512, 0.5491, 0.9079], ["In", 0.3266, 0.0054, 0.9383], ["O", 0.8123, 0.1471, 0.9632], ["In", 0.2842, 0.9883, 0.6541], ["O", 0.9884, 0.5143, 0.9651], ["In", 0.9499, 0.2111, 0.8804], ["O", 0.9056, 0.8117, 0.8527], ["In", 0.3032, 0.9336, 0.8179], ["O", 0.6073, 0.299, 0.6785], ["In", 0.5135, 0.5568, 0.7777], ["O", 0.3697, 0.4586, 0.8403], ["O", 0.4971, 0.2391, 0.7355], ["O", 0.3338, 0.6702, 0.6273], ["O", 0.159, 0.816, 0.6274], ["O", 0.3226, 0.6613, 0.9624], ["O", 0.6413, 0.8074, 0.8509], ["In", 0.0357, 0.8897, 0.7747], ["O", 0.7473, 0.1322, 0.8616], ["O", 0.5142, 0.5099, 0.6271], ["O", 0.1995, 0.8881, 0.8576], ["O", 0.2302, 0.6908, 0.821], ["In", 0.6748, 0.4872, 0.6521], ["O", 0.1779, 0.0457, 0.807], ["In", 0.6807, 0.6324, 0.7117], ["In", 0.5321, 0.3705, 0.828], ["In", 0.1673, 0.6867, 0.8708], ["O", 0.5897, 0.6859, 0.7427], ["O", 0.501, 0.5167, 0.9653], ["O", 0.1562, 0.6255, 0.7417], ["In", 0.4354, 0.6029, 0.6582], ["O", 0.9954, 0.9787, 0.9644], ["In", 0.9859, 0.6696, 0.7111], ["O", 0.8279, 0.6779, 0.6779], ["O", 0.4939, 0.9444, 0.8341], ["O", 0.5094, 0.0219, 0.965], ["In", 0.4133, 0.2716, 0.6974], ["In", 0.0261, 0.1914, 0.6535], ["O", 0.3468, 0.1732, 0.9631], ["In", 0.6971, 0.9623, 0.7025], ["In", 0.0478, 0.0534, 0.7142], ["In", 0.0989, 0.4419, 0.7116], ["O", 0.6782, 0.5048, 0.8609], ["O", 0.1083, 0.2653, 0.6957], ["In", 0.1062, 0.5671, 0.7862], ["Hf", 0.669, 0.1883, 0.9372], ["O", 0.2306, 0.0878, 0.6875], ["O", 0.0576, 0.6006, 0.9103], ["In", 0.8317, 0.9431, 0.8284], ["In", 0.6678, 0.1588, 0.8216], ["O", 0.3797, 0.3468, 0.7893], ["In", 0.3359, 0.3989, 0.8846], ["In", 0.1961, 0.2638, 0.8184], ["O", 0.8168, 0.6434, 0.9109], ["In", 0.3211, 0.8366, 0.73], ["In", 0.4976, 0.6927, 0.9388], ["In", 0.8282, 0.4629, 0.89], ["O", 0.2243, 0.8216, 0.6878], ["O", 0.6695, 0.8319, 0.9659], ["O", 0.67, 0.8293, 0.6251], ["In", 0.7269, 0.3115, 0.7192], ["O", 0.9616, 0.5465, 0.8543], ["O", 0.7515, 0.3813, 0.8169], ["O", 0.1768, 0.3431, 0.6274], ["O", 0.5068, 0.0389, 0.9109], ["O", 0.8249, 0.6715, 0.6245], ["O", 0.1399, 0.9184, 0.912], ["Hf", 0.8187, 0.8298, 0.6503], ["O", 0.1523, 0.3355, 0.9625], ["O", 0.9929, 0.8441, 0.7303], ["O", 0.7488, 0.1642, 0.6898], ["O", 0.1449, 0.3912, 0.8944], ["O", 0.4926, 0.0094, 0.6296], ["O", 0.2707, 0.9268, 0.7667], ["O", 0.1281, 0.1325, 0.7557], ["O", 0.822, 0.6563, 0.9663], ["O", 0.5063, 0.4831, 0.6852], ["O", 0.7711, 0.0758, 0.7953], ["O", 0.959, 0.037, 0.8999], ["In", 0.8437, 0.9829, 0.9391], ["O", 0.9953, 0.4967, 0.6262], ["In", 0.7054, 0.7031, 0.8812], ["In", 0.6752, 0.1798, 0.6499], ["O", 0.6387, 0.3337, 0.9129], ["O", 0.2722, 0.5831, 0.6842], ["O", 0.3723, 0.7168, 0.8779], ["O", 0.1788, 0.8371, 0.9657], ["O", 0.9909, 0.6806, 0.793], ["In", 0.0027, 0.7249, 0.9386], ["Hf", 0.8451, 0.5964, 0.8254], ["Hf", 0.1011, 0.9919, 0.875], ["O", 0.4728, 0.1646, 0.8097], ["O", 0.2733, 0.1925, 0.8695], ["O", 0.6346, 0.7711, 0.6796], ["O", 0.0966, 0.3647, 0.7931], ["O", 0.5396, 0.9279, 0.734], ["O", 0.3342, 0.1636, 0.6281], ["In", 0.4256, 0.6965, 0.8335], ["O", 0.7786, 0.5219, 0.7294], ["O", 0.4795, 0.7224, 0.7904], ["In", 0.0836, 0.4421, 0.9355], ["O", 0.8406, 0.1646, 0.6275], ["In", 0.6624, 0.8841, 0.7675], ["In", 0.1492, 0.6345, 0.6546], ["In", 0.5614, 0.9357, 0.8784], ["O", 0.9782, 0.5076, 0.6863], ["O", 0.6624, 0.5729, 0.8067], ["O", 0.6704, 0.3314, 0.9666], ["O", 0.8386, 0.0134, 0.7373]]}, "definitions": "The barrier for holes is the channel's valence edge less the insulator's, and that for electrons is the insulator's conduction edge less the channel's. By our own rule, the glass's valence edge passes over one filled level for every 20 anions, which in oxides usually puts it 0.2 to 0.7 eV under the highest, and with nitrogen can put it further. Its conduction edge passes over up to as many empty levels that are spread over fewer than ten atoms.", "notes_on_the_results": {"why_null": "Most of this design's stacks have no gap, so charge can cross their interfaces and pin the line-up. The mean barriers are left null, as are those of each stack with no gap."}, "run_times": ["r²SCAN and HSE06 on the channel's crystal (8 atoms): 8 s on 16 vCPUs (Intel Xeon).", "melt, quench and vibrations of the glass with PET-MAD, 6 runs (115 atoms): 1,716 to 1,802 s each on 4 vCPUs (AMD EPYC).", "r²SCAN relaxation of the glass in the DFT code, 6 runs (115 atoms): 236 to 539 s each on 16 vCPUs (AMD EPYC, Intel Xeon).", "levels of the glass in the DFT code, once with HSE06 and twice with dielectric-dependent PBE0, 6 runs (115 atoms): 492 to 1,246 s each on 16 vCPUs (AMD EPYC, Intel Xeon).", "melt and quench of the insulator on the channel with PET-MAD, 10 runs (287 atoms): 749 to 1,466 s each on 16 vCPUs (AMD EPYC, Intel Xeon).", "r²SCAN relaxation of the stack in the DFT code, 10 runs (383 atoms): 252 to 558 s each on 16 vCPUs (AMD EPYC, Intel Xeon)."]}